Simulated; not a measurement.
{"formula": "Fe5O2F8", "space_group": "P2_1/c", "property": "a calculation that gave no result", "of": {"calculation": "magnetocrystalline anisotropy", "settings": {"functional": "r2SCAN", "self-consistent": false}}, "method": {"name": "magnetocrystalline anisotropy, for the crystal as relaxed in r²SCAN+U (U = 2.5 eV on Fe)", "program": "dft"}, "notes": ["The remaining notes are on the crystal's structure and ground state.", "In our tests on five chlorides and bromides, the gap in r²SCAN with a U was up to 1.5 eV too narrow. We have tested no fluoride, whose gap may be several eV too narrow.", "r²SCAN+U can choose the wrong magnetic order, or give one to a crystal that really has none."], "structure": {"cell": {"a": 7.841, "b": 4.675, "c": 10.768, "beta": 116.95}, "sites": [["Fe", "2a", 0, 0, 0], ["Fe", "4e", 0.1992, 0.0344, 0.7812], ["Fe", "4e", 0.3749, 0.0163, 0.5886], ["O", "4e", 0.1752, 0.2049, 0.6207], ["F", "4e", 0.0043, 0.7262, 0.683], ["F", "4e", 0.2256, 0.6741, 0.4565], ["F", "4e", 0.391, 0.1974, 0.4133], ["F", "4e", 0.4048, 0.7062, 0.278]], "relaxed_in": "r²SCAN+U (U = 2.5 eV on Fe)", "starting_structure": "a calculated one from the Alexandria database"}, "ground_state": {"method": "r²SCAN+U", "program": "dft", "energy_above_hull_meV_per_atom": 47, "magnetic_order": "ferrimagnetic"}, "notes_on_the_results": {"notes": ["The anisotropy is not settled, since the spins' response to spin–orbit coupling comes out unstable. An unstable response may be the method's fault, or the calculated collinear order may be no minimum."]}, "run_times": {"this_calculation": ["r²SCAN single point with force-theorem magnetic anisotropy, stopped by an error, 3 runs (30 atoms, 45 k-points, spin-polarised): 1.7 to 8.3 min each on 16 vCPUs (Intel Xeon), summing to 18 min."]}}